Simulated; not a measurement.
{"material": "amorphous SiO₂/largely crystalline HfO₂ with an oxide layer of Sn, at 10.9×10¹⁴ cations/cm²", "family": "thinner and thicker dipole layers between amorphous silica and largely crystalline hafnia", "design": {"dopant": "Sn", "codopant": null, "share": 50, "cations": 12}, "added_cations_1e14_per_cm2": {"Sn": 10.88}, "method": "Learned potentials made this structure. NEP89 quenched the two films, and PET-MAD relaxed them, and then, with every mass set to 25 u, melted the middle of the stack at 5000 K, held it at 3200 K for 4.5 ps, cooled it to 1400 K in 9 ps and then to 100 K, and relaxed it. r²SCAN at 500 eV (PAW, Γ point, dipole correction) then relaxed it for up to 12 steps, towards 0.12 eV/Å. Atoms tagged 0 stayed where the potentials put them, and those tagged 2 moved as one body. The undoped stacks' and crystalline oxides' values were calculated beforehand in the DFT code, with the same PAW files. A threshold shift is the vacuum step of a blank, which is the same stack with a layer of HfO₂, less this stack's. The blank's layer has as many cations as this one. What HSE06 adds to the blank is taken from a blank with eight. No cell was tested for whether bonds still join the silica to the hafnia.", "check_against_measurements": "At this dose the method failed its check. With La, Al and Y, mean shifts from the blank were 0.37 V off, where predicting no shift gives 0.29, though the three came out in the measured order. From the stack with no layer, which wasn't the check's zero, they were 0.20 V off. The measured values were interpolated or scaled from other doses, and the other elements and quantities are unchecked at this one. No measured shift was compared for Sn.", "limits": "There is no silicon channel, gate metal or fixed charge, and the layer was put at the interface by hand. The potentials have no explicit long-range electrostatics. PET-MAD's energies favour large dipoles more than r²SCAN's do, so it probably exaggerates differences between layers. The slab's free faces can set its gap. The melt's height is fixed by an assumed volume for each oxide, which the added thickness mostly repeats.", "note": "This is one small glass. Its step scatters from glass to glass by 0.6 to 1.2 V, depending on the layer, so only the mean of many is a prediction. A state's shares are as the DFT code divides it among the atoms, and another division would give other shares.", "zero_of_the_shifts": "The blank only adds HfO₂ to HfO₂, which should shift nothing, yet its vacuum step lies 0.41 ± 0.05 V from that of the stack with no layer, for an unknown cause. So the zero of these shifts is unsure by about that much, and those from the blank were mostly more negative than the measured ones.", "threshold_shift_of_all_cells_V": {"mean": 0.073, "standard_error": 0.07, "cells": 122, "mean_from_the_stack_with_no_layer": 0.473}, "r2SCAN": {"vacuum_step_hafnia_less_silica_eV": -2.002, "slab_gap_eV": 2.512, "highest_filled_state_shares": {"Si": 0.02, "O": 0.96, "Hf": 0.0, "Sn": 0.02}, "lowest_empty_state_shares": {"Si": 0.01, "O": 0.61, "Hf": 0.03, "Sn": 0.35}, "threshold_shift_V": 0.549, "largest_force_left_eV_per_angstrom": 0.119, "dopants": {"Sn": {"effective_coordination_number": 5.04, "oxygen_bond_angstrom": 2.05, "share_of_its_oxygens_on_Si": 0.27, "share_of_its_oxygens_on_Hf": 0.49}}, "Si_O_Si_bridges": 42, "oxygens_on_one_Si": 12, "O_O_bonds": 0}, "structure_from_the_learned_potentials": {"cell_angstrom": [10.5, 10.5, 31.0], "elements": "Si O Si O O O O O O Si O O Si O O O Si O O O Si O O O Si O O O O O Si O Si Si Si Si Si Si O O O O O Si Si O O O Si O O Si O Si Si O O Si O Si O O O O Si O O O O O Si O O O O Hf O O O O Hf O O Hf O Hf Hf O O O O O Hf O Hf O Hf O Hf Hf Hf O Hf O Hf O Hf O Hf O O Hf O O Hf O Hf O O O O O O Hf Hf Hf Hf O O O O Hf O O O O O O O O O Hf O O Sn O O Sn O O O Sn O O O O O Sn Sn O O O O O Sn Sn O O Sn O Sn Sn Sn O O O O O Sn O", "tags": "110101100111101110000000111110101111000111001001001010011001101110010001122221121222121211112112111212122211222112112211121112211222222211112212111111111111111111111111111111111111", "positions_angstrom": [[10.392, 5.303, 12.581], [8.896, 4.84, 12.073], [9.562, 9.841, 6.642], [0.519, 6.289, 11.454], [8.583, 8.67, 6.034], [0.867, 4.036, 12.788], [9.407, 3.432, 16.378], [3.155, 3.699, 8.198], [9.185, 4.072, 5.938], [5.26, 9.485, 11.416], [1.913, 0.254, 10.009], [0.164, 8.858, 12.098], [7.709, 8.155, 9.838], [2.905, 9.26, 7.93], [4.012, 9.368, 10.425], [5.472, 3.471, 9.587], [2.644, 9.387, 9.561], [1.441, 1.63, 7.633], [7.373, 2.01, 6.117], [2.531, 6.176, 7.648], [7.741, 3.559, 6.569], [5.068, 5.57, 7.927], [2.299, 7.861, 5.707], [6.284, 1.317, 8.389], [0.536, 3.208, 16.232], [1.213, 2.73, 9.917], [8.984, 9.112, 10.089], [4.327, 5.295, 13.787], [8.2, 1.655, 14.103], [8.574, 0.166, 7.659], [9.471, 9.79, 11.49], [7.752, 3.458, 8.224], [1.072, 1.363, 10.824], [6.799, 2.605, 9.287], [4.377, 3.722, 13.327], [4.926, 4.487, 10.704], [7.122, 0.737, 7.132], [2.515, 6.272, 6.03], [0.587, 4.054, 7.653], [10.069, 0.763, 11.1], [4.02, 3.674, 11.745], [3.827, 5.521, 10.054], [2.121, 0.061, 5.729], [1.067, 1.28, 6.064], [7.647, 5.843, 11.743], [4.037, 5.784, 5.553], [10.129, 0.573, 5.73], [1.753, 8.14, 10.084], [3.575, 5.255, 8.482], [0.416, 9.106, 7.154], [6.211, 5.159, 11.42], [7.108, 8.424, 6.733], [0.203, 8.59, 16.058], [5.492, 5.781, 6.367], [1.964, 9.177, 6.604], [5.191, 8.566, 12.842], [1.649, 1.627, 12.325], [1.657, 3.068, 8.369], [7.347, 8.009, 8.293], [1.602, 2.767, 13.47], [8.04, 6.692, 10.427], [6.373, 9.893, 6.574], [2.492, 7.637, 12.612], [6.12, 2.449, 16.218], [1.248, 7.734, 11.58], [0.985, 2.749, 5.355], [1.237, 5.369, 5.482], [7.484, 2.24, 10.716], [6.233, 7.219, 6.101], [6.572, 4.59, 6.041], [0.334, 4.105, 6.052], [8.163, 9.879, 12.5], [5.807, 3.021, 13.48], [2.314, 8.194, 23.824], [0.551, 3.261, 25.64], [4.062, 7.08, 24.111], [5.808, 5.674, 23.625], [0.624, 1.582, 21.946], [7.374, 4.212, 21.758], [7.567, 0.454, 25.576], [5.916, 0.001, 21.515], [4.059, 3.265, 25.638], [0.557, 0.452, 25.582], [4.056, 1.83, 24.113], [7.477, 6.747, 13.061], [0.562, 7.078, 24.118], [9.231, 5.434, 21.464], [7.554, 3.263, 25.635], [0.607, 4.284, 21.74], [8.567, 6.15, 19.632], [3.165, 10.372, 16.38], [7.658, 3.213, 18.286], [9.305, 4.413, 25.213], [2.458, 7.254, 15.459], [5.772, 5.377, 21.472], [2.301, 0.417, 23.628], [9.354, 0.269, 21.527], [4.029, 8.011, 18.019], [7.492, 2.721, 20.324], [2.304, 4.412, 25.213], [2.337, 0.002, 21.549], [5.806, 2.945, 23.818], [3.874, 7.158, 13.956], [4.055, 5.704, 25.579], [0.552, 1.827, 24.111], [4.069, 8.513, 25.639], [7.488, 7.936, 19.981], [0.418, 6.794, 21.321], [5.808, 4.414, 25.207], [7.562, 8.513, 25.637], [5.813, 8.197, 23.816], [4.182, 7.961, 20.266], [4.1, 5.178, 17.438], [9.306, 5.673, 23.632], [2.369, 5.307, 21.516], [4.087, 6.776, 21.997], [9.316, 9.666, 25.208], [9.316, 8.195, 23.824], [1.127, 2.366, 17.5], [3.954, 1.491, 22.001], [7.796, 9.48, 21.381], [0.567, 8.51, 25.645], [5.406, 7.597, 15.266], [4.075, 2.642, 20.349], [0.466, 2.89, 20.222], [7.558, 1.829, 24.107], [5.815, 9.662, 25.208], [7.57, 6.814, 21.913], [2.836, 6.299, 19.857], [5.81, 0.42, 23.625], [7.554, 5.706, 25.585], [7.562, 7.08, 24.112], [4.059, 0.454, 25.581], [2.304, 2.941, 23.827], [9.311, 0.42, 23.621], [2.299, 5.669, 23.629], [4.072, 4.197, 21.767], [6.718, 5.358, 17.252], [4.138, 9.494, 21.799], [1.285, 7.08, 17.949], [0.556, 5.702, 25.59], [2.314, 9.663, 25.213], [7.583, 1.481, 22.016], [9.305, 2.948, 23.819], [0.637, 8.215, 19.755], [3.104, 3.009, 14.036], [5.803, 9.148, 19.982], [8.783, 4.94, 17.979], [5.797, 6.628, 19.875], [5.665, 3.919, 19.797], [2.363, 1.272, 19.918], [8.871, 8.928, 16.994], [2.368, 3.832, 19.89], [0.42, 9.556, 21.375], [9.205, 3.814, 20.295], [8.754, 0.437, 17.151], [7.853, 9.202, 15.305], [2.196, 5.217, 18.227], [6.978, 1.683, 12.578], [0.28, 4.568, 18.679], [10.285, 6.124, 13.961], [5.54, 0.464, 11.962], [5.816, 1.424, 20.135], [9.216, 6.481, 16.764], [0.413, 6.598, 15.724], [2.292, 8.666, 16.949], [9.313, 8.702, 19.076], [7.148, 8.106, 17.88], [7.076, 8.496, 13.743], [4.014, 2.395, 18.224], [5.58, 3.688, 17.654], [7.986, 1.872, 16.074], [5.572, 7.015, 17.189], [6.451, 8.773, 10.616], [0.781, 2.413, 14.842], [2.432, 8.881, 20.237], [1.295, 9.849, 18.246], [9.334, 1.457, 19.969], [2.525, 1.005, 17.86], [1.27, 4.72, 16.234]]}, "structure_after_r2SCAN": {"cell_angstrom": [10.5, 10.5, 31.0], "elements": "Si O Si O O O O O O Si O O Si O O O Si O O O Si O O O Si O O O O O Si O Si Si Si Si Si Si O O O O O Si Si O O O Si O O Si O Si Si O O Si O Si O O O O Si O O O O O Si O O O O Hf O O O O Hf O O Hf O Hf Hf O O O O O Hf O Hf O Hf O Hf Hf Hf O Hf O Hf O Hf O Hf O O Hf O O Hf O Hf O O O O O O Hf Hf Hf Hf O O O O Hf O O O O O O O O O Hf O O Sn O O Sn O O O Sn O O O O O Sn Sn O O O O O Sn Sn O O Sn O Sn Sn Sn O O O O O Sn O", "tags": "110101100111101110000000111110101111000111001001001010011001101110010001122221121222121211112112111212122211222112112211121112211222222211112212111111111111111111111111111111111111", "positions_angstrom": [[10.417, 5.309, 12.487], [8.9, 4.85, 12.055], [9.562, 9.841, 6.642], [0.532, 6.248, 11.319], [8.583, 8.67, 6.034], [0.9, 4.061, 12.769], [9.467, 3.696, 16.153], [3.155, 3.699, 8.198], [9.185, 4.072, 5.938], [5.288, 9.52, 11.34], [1.94, 0.266, 10.01], [0.191, 8.817, 12.058], [7.751, 8.176, 9.818], [2.905, 9.26, 7.93], [4.035, 9.387, 10.371], [5.497, 3.482, 9.603], [2.651, 9.4, 9.541], [1.441, 1.63, 7.633], [7.373, 2.01, 6.117], [2.531, 6.176, 7.648], [7.741, 3.559, 6.569], [5.068, 5.57, 7.927], [2.299, 7.861, 5.707], [6.284, 1.317, 8.389], [0.584, 3.431, 16.11], [1.218, 2.738, 9.918], [9.037, 9.115, 10.054], [4.397, 5.298, 13.767], [8.339, 1.835, 13.946], [8.574, 0.166, 7.659], [9.512, 9.782, 11.464], [7.752, 3.458, 8.224], [1.099, 1.372, 10.82], [6.806, 2.606, 9.27], [4.435, 3.73, 13.285], [4.942, 4.515, 10.694], [7.122, 0.737, 7.132], [2.515, 6.272, 6.03], [0.587, 4.054, 7.653], [10.11, 0.759, 11.106], [4.02, 3.701, 11.722], [3.834, 5.538, 10.047], [2.121, 0.061, 5.729], [1.067, 1.28, 6.064], [7.661, 5.873, 11.742], [4.037, 5.784, 5.553], [10.129, 0.573, 5.73], [1.76, 8.144, 10.021], [3.575, 5.255, 8.482], [0.416, 9.106, 7.154], [6.205, 5.219, 11.426], [7.108, 8.424, 6.733], [0.26, 8.826, 15.771], [5.492, 5.781, 6.367], [1.964, 9.177, 6.604], [5.19, 8.563, 12.724], [1.689, 1.642, 12.317], [1.657, 3.068, 8.369], [7.347, 8.009, 8.293], [1.662, 2.799, 13.436], [8.057, 6.72, 10.43], [6.373, 9.893, 6.574], [2.511, 7.546, 12.497], [6.188, 2.606, 16.023], [1.248, 7.693, 11.49], [0.985, 2.749, 5.355], [1.237, 5.369, 5.482], [7.544, 2.241, 10.664], [6.233, 7.219, 6.101], [6.572, 4.59, 6.041], [0.334, 4.105, 6.052], [8.193, 9.905, 12.45], [5.864, 3.024, 13.377], [2.381, 8.455, 23.519], [0.618, 3.522, 25.334], [4.13, 7.342, 23.806], [5.876, 5.935, 23.32], [0.693, 1.842, 21.631], [7.427, 4.468, 21.458], [7.634, 0.715, 25.271], [5.992, 0.256, 21.222], [4.126, 3.526, 25.332], [0.625, 0.713, 25.277], [4.124, 2.091, 23.808], [7.526, 6.798, 13.056], [0.63, 7.339, 23.812], [9.312, 5.662, 21.177], [7.622, 3.524, 25.33], [0.686, 4.536, 21.419], [8.602, 6.37, 19.367], [3.209, 10.633, 16.104], [7.741, 3.438, 18.015], [9.372, 4.674, 24.907], [2.53, 7.436, 15.285], [5.835, 5.633, 21.161], [2.368, 0.678, 23.322], [9.429, 0.534, 21.226], [4.077, 8.295, 17.766], [7.556, 2.967, 20.034], [2.372, 4.674, 24.907], [2.403, 0.262, 21.266], [5.874, 3.206, 23.512], [3.928, 7.166, 13.806], [4.123, 5.965, 25.274], [0.62, 2.088, 23.805], [4.136, 8.774, 25.334], [7.566, 8.191, 19.718], [0.477, 7.062, 21.066], [5.875, 4.675, 24.901], [7.63, 8.774, 25.332], [5.881, 8.458, 23.511], [4.239, 8.234, 19.989], [4.177, 5.443, 17.203], [9.373, 5.934, 23.326], [2.434, 5.543, 21.234], [4.174, 7.032, 21.696], [9.383, 9.927, 24.903], [9.384, 8.456, 23.519], [1.117, 2.63, 17.447], [4.018, 1.754, 21.705], [7.88, 9.744, 21.093], [0.635, 8.771, 25.34], [5.482, 7.707, 15.097], [4.139, 2.89, 20.051], [0.522, 3.127, 19.869], [7.625, 2.09, 23.801], [5.883, 9.924, 24.902], [7.611, 7.07, 21.61], [2.892, 6.56, 19.588], [5.878, 0.682, 23.32], [7.621, 5.967, 25.279], [7.63, 7.341, 23.806], [4.127, 0.715, 25.276], [2.371, 3.202, 23.522], [9.379, 0.681, 23.316], [2.366, 5.93, 23.324], [4.142, 4.447, 21.465], [6.796, 5.566, 16.972], [4.204, 9.76, 21.508], [1.342, 7.34, 17.695], [0.624, 5.963, 25.284], [2.382, 9.924, 24.908], [7.653, 1.736, 21.713], [9.372, 3.209, 23.514], [0.706, 8.46, 19.491], [3.163, 3.033, 14.014], [5.882, 9.39, 19.717], [8.822, 5.198, 17.7], [5.839, 6.876, 19.523], [5.725, 4.17, 19.489], [2.476, 1.5, 19.631], [8.943, 9.156, 16.741], [2.438, 4.086, 19.583], [0.488, 9.811, 21.089], [9.272, 4.034, 20.041], [8.872, 0.658, 16.949], [7.795, 9.472, 15.158], [2.261, 5.481, 17.971], [7.044, 1.681, 12.494], [0.32, 4.88, 18.44], [10.343, 6.227, 13.808], [5.567, 0.482, 11.936], [5.876, 1.669, 19.838], [9.281, 6.737, 16.512], [0.492, 6.828, 15.511], [2.349, 8.926, 16.687], [9.389, 8.922, 18.818], [7.224, 8.32, 17.644], [7.042, 8.546, 13.689], [4.053, 2.652, 17.918], [5.642, 3.919, 17.374], [8.07, 2.079, 15.896], [5.625, 7.21, 17.05], [6.501, 8.837, 10.565], [0.867, 2.475, 14.836], [2.49, 9.144, 19.956], [1.338, 10.107, 17.964], [9.401, 1.693, 19.651], [2.566, 1.253, 17.584], [1.365, 4.914, 16.04]]}, "run_times": ["melt and quench of 2 cells with the learned potential PET-MAD, 64 runs (180 atoms): 2,368 to 6,278 s each on 4 vCPUs (AMD EPYC, Intel Xeon).", "r²SCAN relaxation, 126 runs (180 atoms): 95 to 953 s each on 16 vCPUs (AMD EPYC, Intel Xeon).", "HSE06 single point, 4 runs (180 atoms): 495 to 912 s each on 16 vCPUs (AMD EPYC, Intel Xeon)."]}